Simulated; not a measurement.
{"formula": "TiCrGe", "space_group": "Pnma", "property": "orbital make-up of the electronic states", "method": {"name": "r²SCAN, with Löwdin's projections of the states", "program": "our DFT code", "known_error": "In our tests on 61 crystals, our DFT code and VASP agreed within 0.05 eV on a centre and 1 point on a share nine times in ten, but another choice of orbitals often changes a share by 10 to 60% of itself, and typically moves a centre by 0.1 eV, or by 0.3 for an early metal's d and 0.7 for a metal's p."}, "notes": ["Our DFT code projects the states on free atoms' orbitals, made orthogonal by Löwdin's method, and our own script averages over energy, so counts and shares are approximate.", "A shell's centre is the mean energy of the middle 80% of its filled states, over all its element's atoms, and its marks are the means around their 10% and 90% points. Its count includes its share of the bonds, so a formally empty shell has one too.", "Energies are from the Fermi level, and states are counted down to −17 eV. A shell may have gaps between its marks, so its centre is a mean and needn't be a level. Weight in a distant band can pull a mark far out, and the centre too.", "Densities of states are of both spins, and are converged to about 5%, except beside narrow peaks and in dips. Those at the Fermi level are averaged over about 0.1 eV, so beside a steep edge they take in its tail.", "The rest of the states lies in shells that aren't named, such as most elements' outer s, or in no orbital, as between the atoms. Most metals' empty p shells aren't projected on, so their neighbours' counts and shares take in part of that weight.", "The remaining notes are on the crystal's structure and ground state.", "r²SCAN puts the magnetic metals Cr, Fe and Co too low in energy beside many of their compounds, so one that has been made can seem unstable, most of all where that element is among its competing phases.", "r²SCAN can give a metal moments that are too large, or that the real one lacks, and can choose the wrong order.", "r²SCAN's large moments on Cr made several metals' volumes over 5% too large in our tests."], "values": {"filled_shells": {"Ti 3d": {"electrons_per_atom": 2.9, "centre_eV": -1.65, "lower_mark_eV": -4.7, "upper_mark_eV": -0.3}, "Cr 3d": {"electrons_per_atom": 5.1, "centre_eV": -2.06, "lower_mark_eV": -4.1, "upper_mark_eV": -0.6}, "Ge 4s": {"electrons_per_atom": 1.4, "centre_eV": -9.42, "lower_mark_eV": -10.4, "upper_mark_eV": -6.3}, "Ge 4p": {"electrons_per_atom": 3.3, "centre_eV": -3.3, "lower_mark_eV": -5.1, "upper_mark_eV": -1.3}}, "states_at_the_fermi_level_per_eV_per_atom": 0.53, "mean_states_per_eV_per_atom_in_ranges_from_the_fermi_level": {"−1.5 to 0 eV": 0.87, "−0.3 to 0 eV": 0.57, "0 to 0.3 eV": 0.46, "0 to 1.5 eV": 0.76}, "shares_at_the_fermi_level_percent": {"Ti 3d": 53, "Cr 3d": 34, "Ge 4p": 7, "Ge 4s": 1, "the rest": 5}, "states_at_the_fermi_level_per_eV_per_atom_of_its_element": {"Ti 3d": 0.84, "Cr 3d": 0.53, "Ge 4s": 0.012, "Ge 4p": 0.11}}, "structure": {"cell": {"a": 6.527, "b": 3.566, "c": 7.83}, "sites": [["Ti", "4c", 0.0415, 0.25, 0.1697], ["Cr", "4c", 0.1288, 0.25, 0.5589], ["Ge", "4c", 0.2494, 0.25, 0.8611]], "relaxed_in": "r²SCAN", "starting_structure": "a calculated one from the Open Quantum Materials Database"}, "ground_state": {"method": "r²SCAN", "program": "our DFT code", "energy_above_hull_meV_per_atom": 5, "magnetic_order": "antiferromagnetic"}, "notes_on_the_results": {"notes": ["Within 1.5 eV of the Fermi level the density of states, per eV and atom and averaged over about 0.1 eV, is highest (1.40) at −1.30 eV. It stays above half of that from −2.12 to −0.33 eV, which reaches beyond those 1.5 eV. Within 1.5 eV of the Fermi level it is lowest (0.36) at +0.30 eV."]}, "run_times": {"this_property": ["Our DFT code, r²SCAN single point with density of states (12 atoms, 300 k-points, 1,620-point k-mesh for the density of states, spin-polarised): 1.7 min on 16 vCPUs (AMD EPYC)."]}}